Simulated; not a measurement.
{"material": "amorphous Al₃₇Sr₃₅Si₂₈ oxynitride with 15% N", "family": "silicate glasses and oxynitrides", "design": {"base": "Al", "second": "Sr", "second_percent": 35, "third": "Si", "third_percent": 28, "fourth": null, "fourth_percent": 0, "nitrogen": 15}, "nominal_atomic_percent": {"Al": 15.66, "N": 8.65, "O": 49.03, "Si": 11.85, "Sr": 14.81}, "method": "One cell of this glass, which learned potentials quenched from the melt and DFT then relaxed. One cell's values scatter about the glass's. Springs kept the hot anions from pairing. So fast a quench leaves more disorder than a real glass has, and the composition may really crystallise or unmix. VASP then calculated the cells in r²SCAN+rVV10 at one k-point, without spin. A cell counts as relaxed if no force is over 0.15 eV/Å. A learned potential proposes how the ions follow a strain or a field, and directions in which it slides are pinned. That can leave one cell's modulus a fifth too high. The moduli are Voigt's averages, an upper bound. Neighbours are counted within 1.32 times the cation's usual distance to its three nearest anions, and their means are over the cations. The mean bond length averages each kind of bond's median. The formation energy is from the elements' crystals and molecules, whose runs had their own cutoff and k-meshes, with no correction. The electrons' responses are plain r²SCAN's. The spectrum is of independent electrons on a finer mesh, with the empty bands raised by HSE06's shift. Tauc's line is fitted where α is 30,000 to 200,000 per cm, and no gap is given where it ends well below the cells' lowest transitions. The index is at 633 nm, from ε∞ in a finite field, with that spectrum's dispersion.", "check_against_measurements": {"summary": "Against measurements on dense films and bulk glasses of oxides and oxynitrides, this method's mean error, and its root-mean-square error in a change, were: density 1% low and 5% (45 cases); Young's modulus 18% low and 21% (29 cases); index 1% high and 3% (34 cases); dielectric constant κ 3% low and 37% (76 cases); Tauc gap 13% low and 23% (31 cases, and 1 with no value). Over amorphous materials of all sorts, they were 1% high and 2% for 50 bond lengths, and 1% high and 13% for 53 coordination numbers. No formation energy or thermal conductivity was compared.", "properties": {"density": {"bar": "met", "least_change_taken_as_resolved": "12%"}, "Young's modulus": {"bar": "missed, with an error in a change of 21% (23% among films), against a bar of 11% and 64% for predicting no change", "least_change_taken_as_resolved": "26%"}, "refractive index": {"bar": "missed, with an error in a change of 4.1% among films, against a bar of 3.5% and 19% for predicting no change", "least_change_taken_as_resolved": "7%"}, "dielectric constant κ": {"bar": "missed, with an error in a change of 37% (45% among films), against a bar of 15% and 90% for predicting no change", "least_change_taken_as_resolved": "45%"}, "Tauc gap": {"bar": "missed, with an error in a change of 23%, against a bar of 9% and 39% for predicting no change", "least_change_taken_as_resolved": "26%"}, "mean bond length": {"bar": "missed, with an error in a change of 2.7% among films, against a bar of 2% and 22% for predicting no change", "least_change_taken_as_resolved": "4%"}, "mean coordination number": {"bar": "missed, with an error in a change of 13% (15% among films), against a bar of 10% and 69% for predicting no change", "least_change_taken_as_resolved": "17%"}}}, "atoms_in_the_cell": {"Al": 17, "N": 9, "O": 51, "Si": 12, "Sr": 15}, "density_g_per_cm3": 3.472, "youngs_modulus_gpa": 90.5, "mean_coordination": 4.818, "mean_bond_length_angstrom": 2.119, "formation_energy_ev_per_atom": -2.91, "bulk_modulus_gpa": 70.605, "shear_modulus_gpa": 35.176, "failures": [], "structure_from_the_learned_potential": {"cubic_cell_side_angstrom": 11.348, "positions_angstrom": {"Al": [[0.924, 3.121, 9.072], [7.61, 10.108, 4.368], [8.157, 6.46, 6.419], [3.24, 10.267, 4.311], [4.929, 5.279, 10.299], [4.462, 2.82, 3.052], [5.869, 5.915, 1.922], [6.212, 4.485, 7.693], [8.414, 7.099, 3.353], [3.074, 4.935, 8.067], [9.634, 8.136, 7.729], [1.718, 1.523, 3.554], [4.346, 10.927, 7.348], [1.178, 2.716, 0.92], [5.75, 0.551, 4.919], [10.907, 2.775, 3.814], [6.898, 1.48, 7.319]], "N": [[2.708, 3.061, 3.542], [5.626, 9.854, 8.276], [7.867, 8.193, 7.003], [2.345, 11.258, 2.986], [9.652, 6.236, 7.546], [9.238, 10.912, 4.263], [1.339, 10.529, 0.357], [5.455, 4.232, 2.388], [0.599, 1.835, 5.104]], "O": [[5.175, 2.195, 4.519], [6.1, 0.605, 10.154], [0.506, 2.722, 10.692], [2.587, 3.266, 8.582], [5.043, 8.097, 6.447], [0.367, 1.814, 7.985], [9.777, 1.177, 6.415], [6.249, 5.401, 9.169], [4.841, 3.659, 11.006], [7.218, 8.468, 3.743], [7.11, 3.023, 7.97], [5.084, 1.909, 1.607], [7.6, 6.033, 2.255], [1.222, 8.512, 9.819], [9.611, 11.278, 10.802], [6.125, 8.877, 1.43], [4.0, 10.811, 0.552], [2.096, 9.124, 4.971], [2.87, 8.047, 0.427], [9.89, 7.75, 2.689], [9.237, 2.376, 4.075], [7.375, 1.364, 5.588], [0.207, 4.373, 3.727], [5.175, 1.15, 7.359], [5.571, 6.279, 0.241], [6.839, 5.301, 6.251], [9.782, 9.139, 9.199], [9.349, 4.069, 9.279], [2.76, 10.876, 8.051], [0.397, 4.788, 8.751], [3.416, 5.794, 9.575], [2.322, 5.812, 3.738], [9.385, 8.964, 0.51], [4.477, 9.355, 3.496], [0.269, 1.959, 2.36], [2.475, 1.573, 0.823], [7.787, 0.277, 8.268], [0.497, 8.138, 1.107], [11.123, 8.601, 6.891], [7.309, 3.178, 0.508], [6.524, 11.201, 3.504], [6.579, 10.247, 5.824], [4.098, 11.22, 5.517], [7.443, 9.776, 10.264], [10.153, 6.382, 0.251], [2.322, 5.965, 6.861], [4.516, 4.361, 7.171], [10.528, 3.768, 6.715], [5.098, 7.007, 3.062], [8.854, 6.242, 4.787], [1.561, 4.374, 1.465]], "Si": [[5.767, 3.271, 0.976], [6.7, 10.818, 9.178], [6.341, 8.953, 6.909], [11.061, 2.197, 6.541], [1.564, 8.899, 11.345], [1.775, 4.443, 3.122], [9.068, 9.787, 10.47], [8.905, 1.027, 5.011], [5.714, 8.523, 2.91], [10.2, 4.773, 8.134], [10.261, 7.693, 1.118], [2.617, 11.313, 1.209]], "Sr": [[0.497, 10.878, 9.253], [2.515, 7.894, 2.777], [2.294, 8.324, 7.481], [1.183, 5.969, 10.809], [6.276, 11.267, 1.156], [8.429, 2.057, 9.989], [10.593, 10.959, 1.744], [3.923, 1.556, 10.087], [4.939, 8.566, 10.745], [0.05, 10.357, 5.434], [4.375, 6.121, 5.382], [8.076, 5.454, 10.884], [0.125, 6.134, 5.577], [7.393, 4.025, 4.177], [3.325, 2.385, 6.242]]}}, "structure_relaxed_by_dft": {"cubic_cell_side_angstrom": 11.343, "positions_angstrom": {"Al": [[0.916, 3.114, 9.063], [7.549, 10.134, 4.347], [8.148, 6.457, 6.423], [3.198, 10.231, 4.285], [4.928, 5.26, 10.3], [4.464, 2.816, 3.063], [5.879, 5.909, 1.924], [6.213, 4.469, 7.69], [8.408, 7.113, 3.361], [3.073, 4.919, 8.069], [9.617, 8.127, 7.751], [1.709, 1.512, 3.543], [4.358, 10.915, 7.314], [1.196, 2.739, 0.934], [5.702, 0.586, 5.024], [10.917, 2.804, 3.809], [6.984, 1.474, 7.28]], "N": [[2.708, 3.044, 3.548], [5.618, 9.86, 8.284], [7.847, 8.175, 7.043], [2.296, 11.226, 2.969], [9.647, 6.23, 7.543], [9.193, 10.917, 4.18], [1.349, 10.54, 0.31], [5.455, 4.227, 2.388], [0.603, 1.839, 5.098]], "O": [[5.163, 2.229, 4.547], [6.082, 0.636, 10.126], [0.527, 2.757, 10.699], [2.583, 3.247, 8.569], [5.013, 8.115, 6.463], [0.341, 1.806, 7.986], [9.78, 1.136, 6.377], [6.246, 5.384, 9.167], [4.831, 3.64, 11.001], [7.195, 8.476, 3.741], [7.115, 3.01, 7.97], [5.073, 1.901, 1.613], [7.605, 6.045, 2.255], [1.235, 8.5, 9.79], [9.601, 11.284, 10.814], [6.112, 8.88, 1.429], [4.003, 10.805, 0.563], [2.055, 9.078, 4.95], [2.87, 8.038, 0.416], [9.897, 7.751, 2.703], [9.253, 2.395, 4.052], [7.409, 1.397, 5.549], [0.229, 4.396, 3.737], [5.283, 1.091, 7.122], [5.577, 6.262, 0.241], [6.831, 5.295, 6.254], [9.766, 9.13, 9.22], [9.352, 4.062, 9.284], [2.807, 10.95, 8.094], [0.399, 4.776, 8.719], [3.413, 5.773, 9.578], [2.364, 5.794, 3.78], [9.367, 8.966, 0.526], [4.436, 9.323, 3.481], [0.275, 1.987, 2.357], [2.473, 1.575, 0.84], [7.809, 0.267, 8.27], [0.494, 8.164, 1.094], [11.111, 8.61, 6.917], [7.304, 3.168, 0.514], [6.42, 11.225, 3.549], [6.575, 10.241, 5.842], [4.017, 11.186, 5.502], [7.425, 9.797, 10.278], [10.155, 6.386, 0.254], [2.326, 5.959, 6.868], [4.514, 4.34, 7.18], [10.489, 3.742, 6.706], [5.095, 6.99, 3.062], [8.845, 6.26, 4.797], [1.588, 4.397, 1.479]], "Si": [[5.757, 3.262, 0.982], [6.69, 10.827, 9.174], [6.337, 8.949, 6.925], [11.047, 2.178, 6.528], [1.573, 8.904, 11.319], [1.802, 4.44, 3.139], [9.05, 9.792, 10.484], [8.912, 1.032, 4.954], [5.694, 8.513, 2.909], [10.188, 4.763, 8.12], [10.258, 7.701, 1.127], [2.606, 11.303, 1.207]], "Sr": [[0.485, 10.853, 9.217], [2.51, 7.84, 2.757], [2.306, 8.322, 7.468], [1.17, 5.961, 10.792], [6.281, 11.27, 1.182], [8.411, 2.06, 9.997], [10.615, 10.966, 1.73], [3.875, 1.524, 10.115], [4.94, 8.561, 10.739], [0.001, 10.305, 5.382], [4.382, 6.114, 5.39], [8.079, 5.457, 10.878], [0.14, 6.152, 5.581], [7.373, 4.0, 4.188], [3.304, 2.38, 6.239]]}}, "run_times": ["melt and quench on the learned potential PET-MAD-S 1.6 (with VASP's single points, to correct its pressure), 6 runs (97 to 104 atoms): 7,102 to 10,450 s each on 4 vCPUs (AMD EPYC).", "r²SCAN+rVV10 relaxation in VASP, 6 runs (97 to 104 atoms): 353 to 974 s each on 16 vCPUs (AMD EPYC, Intel Xeon).", "r²SCAN response to a field in VASP, 4 runs (97 to 102 atoms): 1,042 to 1,451 s each on 16 vCPUs (AMD EPYC).", "r²SCAN+rVV10 force constants in VASP, 4 runs (97 to 102 atoms): 403 to 619 s each on 16 vCPUs (AMD EPYC, Intel Xeon).", "r²SCAN+rVV10 elastic constants in VASP, 6 runs (97 to 104 atoms): 592 to 1,307 s each on 16 vCPUs (AMD EPYC, Intel Xeon).", "HSE06 levels in VASP, 4 runs (97 to 102 atoms): 141 to 295 s each on 16 vCPUs (AMD EPYC).", "r²SCAN optical spectrum in VASP, 4 runs (97 to 102 atoms): 340 to 524 s each on 16 vCPUs (AMD EPYC, Intel Xeon)."]}